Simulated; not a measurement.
{"formula": "CaCo2Si4O12", "space_group": "C2", "property": "band gap", "method": {"name": "HSE06, without phonons or spin–orbit coupling", "program": "dft", "known_error": "In our tests on 44 magnetic insulators of 3d metals, HSE06 missed the measured gap, mostly an edge of absorption, by 0.7 eV on average, and was usually too wide."}, "notes": ["Excitations within a partly filled d shell can absorb light far below this gap.", "Coordinates of k are in the reciprocal axes of the conventional cell.", "The remaining notes are on the crystal's structure and ground state.", "r²SCAN+U can choose the wrong magnetic order, or give one to a crystal that really has none."], "values": {"band_gap_eV": 2.84, "gap_type": "direct", "valence_top_at": "zone-boundary point k = (1, 0, −0.5)", "conduction_bottom_at": "zone-boundary point k = (1, 0, −0.5)", "least_direct_gap_eV": 2.84, "sizes_of_the_largest_moments_within_atomic_spheres_μB": {"Co": 3.16, "O": 0.13}}, "structure": {"cell": {"a": 9.598, "b": 8.795, "c": 5.267, "beta": 107.02}, "sites": [["Ca", "2a", 0, -0.0012, 0], ["Co", "2a", 0, 0.4107, 0], ["Co", "2b", 0, 0.2102, 0.5], ["Si", "4c", 0.2087, 0.7095, 0.0182], ["Si", "4c", 0.2093, 0.889, 0.5254], ["O", "4c", 0.1135, 0.2172, 0.889], ["O", "4c", 0.1139, 0.3726, 0.3773], ["O", "4c", 0.1345, 0.0532, 0.4419], ["O", "4c", 0.1447, 0.8175, 0.7546], ["O", "4c", 0.15, 0.5402, 0.9626], ["O", "4c", 0.1495, 0.7948, 0.2434]], "relaxed_in": "r²SCAN+U (U = 2.3 eV on Co)", "starting_structure": "a calculated one from the Alexandria database"}, "ground_state": {"method": "r²SCAN+U", "program": "dft", "energy_above_hull_meV_per_atom": 73, "band_gap_eV": 1.48, "magnetic_order": "ferrimagnetic", "kind_of_order_is_decided_in_this_method": false}, "notes_on_the_results": {"notes": ["Both edges belong to the spin of the positive moments."]}, "run_times": {"this_property": ["HSE06 single point with band energies (19 atoms, 36 k-points, bands at 5 k-points, spin-polarised): 71 s on 16 vCPUs (AMD EPYC)."]}}